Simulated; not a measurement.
{"property": "migration barrier of a dopant or an impurity", "host": "Si2N2O", "host_structure": "orthorhombic", "guest": "He", "defect": "interstitial He", "charge": 0, "unpaired_electrons": 0, "choice_of_charge": "Only this charge was tried. It needn't be the stable one at a given Fermi level.", "definition": "The highest point of the lowest path that was found on which the guest can travel without end in at least one direction, counted from the defect's lowest form (a form is a relaxed local minimum), at a fixed charge and spin. As for diffusion in equilibrium, the path needn't pass through that form, though a guest that starts there has to get out of it first. The guest may take a host atom's site while that atom stays beside it (within 3.3 Å for the lowest form, unless the path has a lower one, and about 4.7 Å on the way, or 0.3 Å more in the larger cell). It leaves out the energy to form the defect, and any trapping at others.", "method": "Plane-wave PAW DFT in our DFT code, on the host's r²SCAN lattice, with the supercell fixed and all atoms free. Forms were relaxed from many starts and joined by climbing-image elastic bands, in r²SCAN at 420 eV, in 80 sites with one mean-value k-point. The search then went on from its low forms and hops in 240 sites with the Γ point. In all it took 61 relaxations and 14 bands in r²SCAN. r²SCAN's barrier is from single points on the deciding structures, at 520 eV with one mean-value k-point. HSE06's adds to each of those the change from r²SCAN to HSE06 in the 80-site cell, where both relaxed the forms and the bands. HSE06 had no search of its own. The barrier has no spin polarisation. Single points at 420 eV, with the searches' k-points, then tested the lowest form and the highest saddle against r²SCAN's triplet and, if that lay under 2.5 eV above, against a start with opposite spins. Warnings about magnetism can come from those. There is no zero-point, thermal, spin–orbit or added dispersion term.", "known_errors": "Against measured barriers of interstitials, r²SCAN missed 13 in covalent semiconductors, mostly silicon, by 0.11 eV on average (at worst 0.75 too low); 5 of H, Li and He in TiO₂, SnO₂ and In₂O₃ by 0.42 eV on average (at worst 1.15 too low); and 10 loosely measured ones, most in nitrides, by 0.43 eV on average (at worst 1.15 too low). HSE06 did about as well. None was of a halogen or in HfO₂, ZrO₂ or Al₂O₃, and a measured barrier can include trapping or be along a harder direction. The search can miss a lower form or path. A second one, with other random starts and twice the effort, moved 3 of 97 barriers by over 0.1 eV. VASP, on the same structures, came within 0.02 eV of 18 r²SCAN barriers of closed-shell defects in hosts with a gap, on average, and 0.11 at worst.", "migration_barrier_eV": {"r2SCAN": 0.23, "HSE06": 0.23}, "r2SCAN_barrier_is_for_travel": "along [0 0 1]", "directions": {"about": "These are r²SCAN's as relaxed, and those by extent count from form A. Directions and planes are in the conventional cell, and stand for their equivalents, which together may span more dimensions than one path does. All but the lowest had a lighter search, and so are upper bounds.", "r2SCAN_barriers_by_extent_of_travel_eV": {"along [0 0 1]": 0.23, "within the (1 0 0) plane": 2.15}}, "path": {"about": "Structures and energies here are r²SCAN's as relaxed, before the final single points, and energies count from form A. A letter stands for all of a form's copies by symmetry, and a hop may be taken either way. Up to five of the lowest forms are listed, with those on the path. Other atoms than those named may lie well off their sites.", "forms": {"A": {"r2SCAN_energy_eV": 0.0, "is": "He between the sites. Nearest to the guest are 2 O at 2.33 to 2.44 Å, 2 N at 2.56 Å, 1 O at 2.79 Å, 2 Si at 2.88 to 2.89 Å and 2 N at 2.91 Å."}}, "hops": [{"hop": 1, "between": ["A", "A"], "largest_moves": "He by 2.7 Å", "r2SCAN_energies_along_it_eV": [0.0, 0.07, 0.17, 0.23, 0.17, 0.06, 0.0], "is_the_highest": true}], "a_sequence_of_hops_that_repeats": [1], "at_the_highest_saddle": "Nearest to the guest are 2 O at 2.15 to 2.20 Å and 2 N at 2.66 Å."}, "r2SCAN_as_relaxed_by_sites_in_the_supercell_eV": {"80": 0.22, "240": 0.23, "80, for the larger cell's form and saddle": 0.22}, "structures": {"about": "The cells are the host's r²SCAN ones. The atoms are those within 4.5 Å of the guest, in Å from it, as r²SCAN relaxed them. The saddle needn't lie beside the lowest form.", "space_group": "Cmc2_1 (36)", "conventional_cell_ang": [[8.884, 0.0, 0.0], [0.0, 5.501, 0.0], [0.0, 0.0, 4.856]], "supercell_ang": [[8.884, 11.003, 0.0], [8.884, -11.003, 0.0], [8.884, 0.0, -14.568]], "lowest_form": ["He 0.00 0.00 0.00", "O 0.00 2.32 -0.24", "O 0.00 -0.97 2.24", "N -1.97 -1.44 -0.74", "N 1.98 -1.45 -0.74", "O 0.00 -0.96 -2.62", "Si -2.88 -0.19 0.02", "Si 2.88 -0.19 0.02", "N -2.48 1.32 -0.73", "N 2.49 1.32 -0.73", "N -2.49 -0.05 1.70", "N 2.50 -0.05 1.70", "Si -1.58 2.58 0.02", "Si 1.58 2.58 0.02", "Si -1.58 -1.29 -2.40", "Si 1.58 -1.29 -2.40", "Si -1.57 -1.29 2.46", "Si 1.58 -1.29 2.46", "O 0.00 -3.24 -0.22", "Si -1.58 -2.94 0.02", "Si 1.58 -2.94 0.02", "N -1.94 2.71 1.70", "N 1.94 2.71 1.70", "N -1.94 -2.80 1.70", "N 1.94 -2.80 1.70", "Si -2.86 1.47 -2.40", "Si 2.87 1.47 -2.40", "N -2.50 -0.04 -3.16", "N 2.50 -0.04 -3.16", "Si -2.87 1.47 2.45", "Si 2.87 1.46 2.45", "O -4.45 -0.51 -0.22", "O 4.45 -0.51 -0.22"], "highest_saddle": ["He 0.00 0.00 0.00", "O 0.00 -1.78 1.19", "O 0.00 1.68 -1.43", "N -2.48 -0.75 0.61", "N 2.48 -0.75 0.61", "Si -1.57 1.89 -1.09", "Si 1.57 1.89 -1.09", "N -1.92 2.00 0.59", "N 1.92 2.00 0.59", "Si -1.59 -2.01 1.37", "Si 1.59 -2.01 1.37", "N -2.48 0.62 -1.83", "N 2.48 0.62 -1.83", "Si -2.86 -0.89 -1.07", "Si 2.86 -0.89 -1.07", "Si -2.86 0.76 1.35", "Si 2.86 0.76 1.35", "N -1.93 -2.13 -1.82", "N 1.93 -2.13 -1.82", "O 0.00 1.53 3.53", "N -2.50 0.62 3.03", "N 2.50 0.62 3.03", "O 0.00 3.86 1.11", "N -1.97 -3.51 0.60", "N 1.97 -3.51 0.60", "Si -1.57 3.52 1.35", "Si 1.57 3.52 1.35", "O 0.00 -1.65 -3.75", "Si -1.57 -3.64 -1.07", "Si 1.57 -3.64 -1.07", "O 0.00 -3.97 -1.30", "N -1.96 -2.14 3.04", "N 1.97 -2.14 3.04", "Si -1.57 -1.99 -3.50", "Si 1.57 -1.99 -3.50", "N -1.98 3.39 -1.84", "N 1.98 3.39 -1.84", "Si -1.57 1.86 3.78", "Si 1.57 1.86 3.78"]}, "warnings_in_any_run_including_those_set_aside": {"cutoff_below_recommended": "The cutoff of 420 eV is below the recommended 700 eV.", "lost_moment": "An atom or the cell lost its initial magnetic moment."}, "run_times": ["a first look at one charge, with several r²SCAN relaxations side by side, in our DFT code (81 atoms): 108 s on 16 vCPUs (AMD EPYC).", "a stretch of the search, which is many r²SCAN relaxations and elastic bands, in our DFT code, 2 runs (81 to 241 atoms): 1,026 to 1,189 s each on 16 vCPUs (AMD EPYC).", "r²SCAN single point, in our DFT code, 2 runs (81 atoms): 14 to 22 s each on 16 vCPUs (AMD EPYC, Intel Xeon).", "r²SCAN single point, at the higher cutoff and on the finer mesh, in our DFT code, 2 runs (241 atoms): 42 to 48 s each on 16 vCPUs (AMD EPYC).", "relaxations in r²SCAN and then in HSE06, in our DFT code (81 atoms): 106 s on 16 vCPUs (AMD EPYC).", "elastic bands in r²SCAN and then in HSE06, with their ends' relaxations, in our DFT code (81 atoms): 289 s on 16 vCPUs (AMD EPYC).", "HSE06 single point, in our DFT code (81 atoms): 78 s on 16 vCPUs (AMD EPYC).", "r²SCAN single points that test a closed shell against spin-polarised states, in our DFT code, 3 runs (81 to 241 atoms): 32 to 126 s each on 16 vCPUs (AMD EPYC)."]}